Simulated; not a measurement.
{"material": "amorphous Hf₀.₈Mg₀.₂O₁.₁N₀.₄₇ on 4H-SiC", "family": "amorphous insulators on GaN and silicon carbide", "design": {"channel": "4H-SiC", "host": "Hf", "guest": "Mg", "share": 0.2, "nitrogen": 0.3}, "what": "one periodic stack of amorphous Hf₀.₈Mg₀.₂O₁.₁N₀.₄₇ and 4H-SiC(0001), with two interfaces", "formula": "Hf32Mg8C120H24N22O51Si120", "method": "Quenched from the melt with the learned potential PET-MAD, and partly relaxed in r²SCAN with the channel's inner planes held. The barriers use this stack's line-up, HSE06 edges for the channel, and dielectric-dependent PBE0 edges for the vibrating glass. The channel is two mirrored halves, whose backs are capped with hydrogen and face each other across a gap.", "check_against_measurements": {"summary": "Barriers for holes were compared with 18 photoemission values from three groups, mostly of simple oxides on GaN. A change of insulator within one group's values was 0.63 eV off, against 1.03 eV for predicting no change, but among the metal oxides alone it was hardly better than predicting no change. Barriers for electrons failed the same check (1.6 eV off, no better than no change), and oxynitrides, the interface's own dipole and the other properties are unchecked.", "properties": {"barrier for holes": {"bar": "missed, with an error in a change of 0.63 eV, where 0.5 was allowed and predicting no change gives 1.03", "least_change_taken_as_resolved": "0.65 eV"}}, "failed": {"barrier for electrons": "an error in a change of 1.63 eV, against a bar of 0.50 and 1.60 for predicting no change"}}, "known_limit": "Against 12 measured cases on GaN and SiC, ten of this method's conduction edges were within about 0.8 eV, as often high as low. MgO's was about 3 eV too low, and that of an oxide of Al and Ti 1.5 eV too high. So a change in the barrier for electrons between insulators was no better than predicting none.", "caveats": ["By our own rule, a cell is partly crystallised if its cations' strongest Bragg peak is over half a perfect crystal's. Glassy ones have 0.15 to 0.4 of it, and some lie between.", "The hybrid's gaps of these glasses can miss those of real films by about 2 eV either way. Silica's is 9.9 eV against a measured 8.9 (Afanas'ev and Stesmans, 2000), and MgO's barriers on GaN are 2.3 eV for holes and 0.1 for electrons, against a measured 1.2 and 2.8 (Supardan and colleagues, 2019)."], "against_photoemission": "This very pair wasn't compared. In the check's HfO₂ on 4H-SiC, the insulator's conduction edge over the channel's valence edge is 0.23 eV above one group's measured value, and the barrier for holes is 0.57 eV above one group's measured value. Nitrogen moves the valence edge, and this design may miss by another amount.", "quench_ps": 13.8, "partly_crystallised": false, "strongest_bragg_peak_of_the_cations": 0.238, "barriers_ev": {"electrons": 0.016, "holes": 1.328}, "r2scan_gap_at_one_k_point_ev": 2.151, "largest_force_left_ev_angstrom": 0.072, "structure_from_learned_potential": {"lattice_angstrom": [[9.228, 5.328, 0.0], [-9.228, 5.328, 0.0], [0.0, 0.0, 43.914]], "sites_fractional": [["Si", 0.9983, 0.5054, 0.6255], ["Si", 0.1659, 0.8381, 0.6233], ["Si", 0.9947, 0.9974, 0.6259], ["Si", 0.1666, 0.3365, 0.6258], ["Si", 0.3341, 0.6735, 0.6247], ["Si", 0.3326, 0.1686, 0.6249], ["Si", 0.4977, 0.5016, 0.6243], ["Si", 0.6646, 0.8369, 0.6219], ["Si", 0.5004, 0.0062, 0.623], ["Si", 0.6677, 0.3397, 0.6226], ["Si", 0.8292, 0.6664, 0.6252], ["Si", 0.8348, 0.1705, 0.6239], ["C", 0.1663, 0.6702, 0.6106], ["C", 0.333, 0.0029, 0.6094], ["C", 0.1631, 0.1662, 0.6114], ["C", 0.3322, 0.5045, 0.6105], ["C", 0.4987, 0.8379, 0.6094], ["C", 0.4983, 0.3353, 0.6096], ["C", 0.665, 0.6688, 0.6098], ["C", 0.8336, 0.0026, 0.6099], ["C", 0.6677, 0.1711, 0.6097], ["C", 0.8339, 0.5044, 0.6096], ["C", 0.9967, 0.8338, 0.6104], ["C", 0.0006, 0.3384, 0.6103], ["Si", 0.1664, 0.6667, 0.5671], ["Si", 0.3332, 0.0006, 0.5666], ["Si", 0.1656, 0.1663, 0.5676], ["Si", 0.3328, 0.5007, 0.5672], ["Si", 0.4992, 0.8337, 0.5664], ["Si", 0.4993, 0.3336, 0.5668], ["Si", 0.6664, 0.6666, 0.5668], ["Si", 0.8342, 0.0008, 0.5667], ["Si", 0.667, 0.1675, 0.5666], ["Si", 0.8338, 0.501, 0.5667], ["Si", 0.9992, 0.8335, 0.5671], ["Si", 0.0004, 0.3346, 0.5672], ["C", 0.1667, 0.5, 0.5525], ["C", 0.3333, 0.8333, 0.5525], ["C", 0.1667, 1.0, 0.5525], ["C", 0.3333, 0.3333, 0.5525], ["C", 0.5, 0.6667, 0.5525], ["C", 0.5, 0.1667, 0.5525], ["C", 0.6667, 0.5, 0.5525], ["C", 0.8333, 0.8333, 0.5525], ["C", 0.6667, 1.0, 0.5525], ["C", 0.8333, 0.3333, 0.5525], ["C", 0.0, 0.6667, 0.5525], ["C", 0.0, 0.1667, 0.5525], ["Si", 0.1667, 0.5, 0.5094], ["Si", 0.3333, 0.8333, 0.5094], ["Si", 0.1667, 1.0, 0.5094], ["Si", 0.3333, 0.3333, 0.5094], ["Si", 0.5, 0.6667, 0.5094], ["Si", 0.5, 0.1667, 0.5094], ["Si", 0.6667, 0.5, 0.5094], ["Si", 0.8333, 0.8333, 0.5094], ["Si", 0.6667, 1.0, 0.5094], ["Si", 0.8333, 0.3333, 0.5094], ["Si", 0.0, 0.6667, 0.5094], ["Si", 0.0, 0.1667, 0.5094], ["C", 0.1667, 0.6667, 0.495], ["C", 0.3333, 0.0, 0.495], ["C", 0.1667, 0.1667, 0.495], ["C", 0.3333, 0.5, 0.495], ["C", 0.5, 0.8333, 0.495], ["C", 0.5, 0.3333, 0.495], ["C", 0.6667, 0.6667, 0.495], ["C", 0.8333, 0.0, 0.495], ["C", 0.6667, 0.1667, 0.495], ["C", 0.8333, 0.5, 0.495], ["C", 0.0, 0.8333, 0.495], ["C", 0.0, 0.3333, 0.495], ["Si", 0.1667, 0.6667, 0.452], ["Si", 0.3333, 0.0, 0.452], ["Si", 0.1667, 0.1667, 0.452], ["Si", 0.3333, 0.5, 0.452], ["Si", 0.5, 0.8333, 0.452], ["Si", 0.5, 0.3333, 0.452], ["Si", 0.6667, 0.6667, 0.452], ["Si", 0.8333, 0.0, 0.452], ["Si", 0.6667, 0.1667, 0.452], ["Si", 0.8333, 0.5, 0.452], ["Si", 0.0, 0.8333, 0.452], ["Si", 0.0, 0.3333, 0.452], ["C", 1.0, 0.5, 0.4378], ["C", 0.1667, 0.8333, 0.4378], ["C", 0.0, 0.0, 0.4378], ["C", 0.1667, 0.3333, 0.4378], ["C", 0.3333, 0.6667, 0.4378], ["C", 0.3333, 0.1667, 0.4378], ["C", 0.5, 0.5, 0.4378], ["C", 0.6667, 0.8333, 0.4378], ["C", 0.5, 1.0, 0.4378], ["C", 0.6667, 0.3333, 0.4378], ["C", 0.8333, 0.6667, 0.4378], ["C", 0.8333, 0.1667, 0.4378], ["Si", 1.0, 0.5, 0.3947], ["Si", 0.1667, 0.8333, 0.3947], ["Si", 0.0, 0.0, 0.3947], ["Si", 0.1667, 0.3333, 0.3947], ["Si", 0.3333, 0.6667, 0.3947], ["Si", 0.3333, 0.1667, 0.3947], ["Si", 0.5, 0.5, 0.3947], ["Si", 0.6667, 0.8333, 0.3947], ["Si", 0.5, 1.0, 0.3947], ["Si", 0.6667, 0.3333, 0.3947], ["Si", 0.8333, 0.6667, 0.3947], ["Si", 0.8333, 0.1667, 0.3947], ["C", 0.1667, 0.6667, 0.3803], ["C", 0.3333, 0.0, 0.3803], ["C", 0.1667, 0.1667, 0.3803], ["C", 0.3333, 0.5, 0.3803], ["C", 0.5, 0.8333, 0.3803], ["C", 0.5, 0.3333, 0.3803], ["C", 0.6667, 0.6667, 0.3803], ["C", 0.8333, 0.0, 0.3803], ["C", 0.6667, 0.1667, 0.3803], ["C", 0.8333, 0.5, 0.3803], ["C", 0.0, 0.8333, 0.3803], ["C", 0.0, 0.3333, 0.3803], ["H", 0.1667, 0.6667, 0.356], ["H", 0.3333, 0.0, 0.356], ["H", 0.1667, 0.1667, 0.356], ["H", 0.3333, 0.5, 0.356], ["H", 0.5, 0.8333, 0.356], ["H", 0.5, 0.3333, 0.356], ["H", 0.6667, 0.6667, 0.356], ["H", 0.8333, 0.0, 0.356], ["H", 0.6667, 0.1667, 0.356], ["H", 0.8333, 0.5, 0.356], ["H", 0.0, 0.8333, 0.356], ["H", 0.0, 0.3333, 0.356], ["Si", 0.003, 0.5035, 0.9982], ["Si", 0.1685, 0.8324, 0.9989], ["Si", 0.9997, 0.0009, 0.0014], ["Si", 0.1701, 0.3365, 0.0002], ["Si", 0.3354, 0.6715, 0.9983], ["Si", 0.3356, 0.1696, 0.0005], ["Si", 0.501, 0.5023, 0.9992], ["Si", 0.6659, 0.8369, 0.999], ["Si", 0.5028, 0.0033, 0.9996], ["Si", 0.6676, 0.3375, 1.0], ["Si", 0.8344, 0.6683, 0.9987], ["Si", 0.8396, 0.1725, 0.0], ["C", 0.1687, 0.6676, 0.0137], ["C", 0.3357, 0.0025, 0.0137], ["C", 0.1684, 0.1681, 0.0144], ["C", 0.3369, 0.5046, 0.0133], ["C", 0.5009, 0.8365, 0.0139], ["C", 0.5011, 0.3365, 0.014], ["C", 0.6677, 0.6691, 0.0131], ["C", 0.8332, 0.002, 0.0144], ["C", 0.6693, 0.1708, 0.0136], ["C", 0.8348, 0.5027, 0.0133], ["C", 0.0003, 0.8332, 0.0138], ["C", 0.0038, 0.3378, 0.0144], ["Si", 0.1671, 0.6666, 0.0568], ["Si", 0.3337, 0.0001, 0.057], ["Si", 0.1669, 0.1668, 0.0575], ["Si", 0.3341, 0.5013, 0.0569], ["Si", 0.4999, 0.8338, 0.057], ["Si", 0.5002, 0.334, 0.0574], ["Si", 0.6669, 0.6671, 0.0568], ["Si", 0.833, 0.0002, 0.0574], ["Si", 0.6671, 0.1674, 0.0571], ["Si", 0.8339, 0.5006, 0.0568], ["Si", 0.9997, 0.8326, 0.0571], ["Si", 0.0007, 0.3344, 0.0572], ["C", 0.1667, 0.5, 0.0715], ["C", 0.3333, 0.8333, 0.0715], ["C", 0.1667, 1.0, 0.0715], ["C", 0.3333, 0.3333, 0.0715], ["C", 0.5, 0.6667, 0.0715], ["C", 0.5, 0.1667, 0.0715], ["C", 0.6667, 0.5, 0.0715], ["C", 0.8333, 0.8333, 0.0715], ["C", 0.6667, 1.0, 0.0715], ["C", 0.8333, 0.3333, 0.0715], ["C", 0.0, 0.6667, 0.0715], ["C", 0.0, 0.1667, 0.0715], ["Si", 0.1667, 0.5, 0.1147], ["Si", 0.3333, 0.8333, 0.1147], ["Si", 0.1667, 1.0, 0.1147], ["Si", 0.3333, 0.3333, 0.1147], ["Si", 0.5, 0.6667, 0.1147], ["Si", 0.5, 0.1667, 0.1147], ["Si", 0.6667, 0.5, 0.1147], ["Si", 0.8333, 0.8333, 0.1147], ["Si", 0.6667, 1.0, 0.1147], ["Si", 0.8333, 0.3333, 0.1147], ["Si", 0.0, 0.6667, 0.1147], ["Si", 0.0, 0.1667, 0.1147], ["C", 0.1667, 0.6667, 0.129], ["C", 0.3333, 0.0, 0.129], ["C", 0.1667, 0.1667, 0.129], ["C", 0.3333, 0.5, 0.129], ["C", 0.5, 0.8333, 0.129], ["C", 0.5, 0.3333, 0.129], ["C", 0.6667, 0.6667, 0.129], ["C", 0.8333, 0.0, 0.129], ["C", 0.6667, 0.1667, 0.129], ["C", 0.8333, 0.5, 0.129], ["C", 0.0, 0.8333, 0.129], ["C", 0.0, 0.3333, 0.129], ["Si", 0.1667, 0.6667, 0.172], ["Si", 0.3333, 0.0, 0.172], ["Si", 0.1667, 0.1667, 0.172], ["Si", 0.3333, 0.5, 0.172], ["Si", 0.5, 0.8333, 0.172], ["Si", 0.5, 0.3333, 0.172], ["Si", 0.6667, 0.6667, 0.172], ["Si", 0.8333, 0.0, 0.172], ["Si", 0.6667, 0.1667, 0.172], ["Si", 0.8333, 0.5, 0.172], ["Si", 0.0, 0.8333, 0.172], ["Si", 0.0, 0.3333, 0.172], ["C", 1.0, 0.5, 0.1862], ["C", 0.1667, 0.8333, 0.1862], ["C", 0.0, 0.0, 0.1862], ["C", 0.1667, 0.3333, 0.1862], ["C", 0.3333, 0.6667, 0.1862], ["C", 0.3333, 0.1667, 0.1862], ["C", 0.5, 0.5, 0.1862], ["C", 0.6667, 0.8333, 0.1862], ["C", 0.5, 1.0, 0.1862], ["C", 0.6667, 0.3333, 0.1862], ["C", 0.8333, 0.6667, 0.1862], ["C", 0.8333, 0.1667, 0.1862], ["Si", 1.0, 0.5, 0.2293], ["Si", 0.1667, 0.8333, 0.2293], ["Si", 0.0, 0.0, 0.2293], ["Si", 0.1667, 0.3333, 0.2293], ["Si", 0.3333, 0.6667, 0.2293], ["Si", 0.3333, 0.1667, 0.2293], ["Si", 0.5, 0.5, 0.2293], ["Si", 0.6667, 0.8333, 0.2293], ["Si", 0.5, 1.0, 0.2293], ["Si", 0.6667, 0.3333, 0.2293], ["Si", 0.8333, 0.6667, 0.2293], ["Si", 0.8333, 0.1667, 0.2293], ["C", 0.1667, 0.6667, 0.2437], ["C", 0.3333, 0.0, 0.2437], ["C", 0.1667, 0.1667, 0.2437], ["C", 0.3333, 0.5, 0.2437], ["C", 0.5, 0.8333, 0.2437], ["C", 0.5, 0.3333, 0.2437], ["C", 0.6667, 0.6667, 0.2437], ["C", 0.8333, 0.0, 0.2437], ["C", 0.6667, 0.1667, 0.2437], ["C", 0.8333, 0.5, 0.2437], ["C", 0.0, 0.8333, 0.2437], ["C", 0.0, 0.3333, 0.2437], ["H", 0.1667, 0.6667, 0.2681], ["H", 0.3333, 0.0, 0.2681], ["H", 0.1667, 0.1667, 0.2681], ["H", 0.3333, 0.5, 0.2681], ["H", 0.5, 0.8333, 0.2681], ["H", 0.5, 0.3333, 0.2681], ["H", 0.6667, 0.6667, 0.2681], ["H", 0.8333, 0.0, 0.2681], ["H", 0.6667, 0.1667, 0.2681], ["H", 0.8333, 0.5, 0.2681], ["H", 0.0, 0.8333, 0.2681], ["H", 0.0, 0.3333, 0.2681], ["N", 0.001, 0.5032, 0.9593], ["Hf", 0.8095, 0.5087, 0.6957], ["Hf", 0.3599, 0.4762, 0.8066], ["O", 0.1769, 0.3404, 0.9633], ["Mg", 0.7644, 0.3621, 0.8163], ["O", 0.4858, 0.9008, 0.7697], ["Hf", 0.6923, 0.1915, 0.9352], ["N", 0.3081, 0.3678, 0.7318], ["O", 0.8441, 0.1743, 0.661], ["O", 0.1463, 0.3619, 0.7871], ["N", 0.8503, 0.1783, 0.9609], ["O", 0.9498, 0.8318, 0.7882], ["O", 0.5067, 0.4961, 0.9606], ["Hf", 0.5156, 0.2023, 0.689], ["Mg", 0.5586, 0.4046, 0.8673], ["O", 0.3502, 0.1353, 0.7217], ["N", 0.3363, 0.1583, 0.6638], ["N", 0.8593, 0.3457, 0.9073], ["Hf", 0.4706, 0.8381, 0.9303], ["N", 0.7308, 0.954, 0.7237], ["O", 0.3249, 0.6293, 0.7767], ["Hf", 0.5413, 0.8859, 0.692], ["N", 0.0063, 0.1739, 0.9068], ["Hf", 0.6637, 0.6761, 0.933], ["N", 0.9245, 0.3626, 0.8425], ["N", 0.6885, 0.8421, 0.7873], ["O", 0.8273, 0.8237, 0.8427], ["O", 0.53, 0.1941, 0.9066], ["O", 0.553, 0.0656, 0.7177], ["Hf", 0.3569, 0.9679, 0.7465], ["O", 0.3633, 0.7979, 0.7185], ["O", 0.1295, 0.7298, 0.839], ["Hf", 0.5352, 0.0523, 0.8711], ["O", 0.1936, 0.8216, 0.7756], ["N", 0.3646, 0.3399, 0.8926], ["O", 0.1867, 0.5246, 0.7091], ["O", 0.1673, 0.8462, 0.6611], ["Mg", 0.399, 0.1433, 0.8156], ["O", 0.9774, 0.0852, 0.7865], ["Hf", 0.1636, 0.0222, 0.6924], ["O", 0.8135, 0.8378, 0.9078], ["N", 0.5294, 0.552, 0.7748], ["Hf", 0.6947, 0.6624, 0.8093], ["O", 0.7921, 0.3063, 0.7084], ["O", 0.5223, 0.7027, 0.903], ["O", 0.1763, 0.4803, 0.8959], ["O", 0.1884, 0.0287, 0.8444], ["O", 0.576, 0.2539, 0.8427], ["O", 0.5392, 0.6874, 0.7085], ["Hf", 0.8854, 0.5426, 0.9273], ["O", 0.993, 0.5886, 0.7243], ["Hf", 0.9633, 0.6723, 0.7656], ["Hf", 0.8716, 0.1985, 0.8749], ["Hf", 0.5256, 0.7313, 0.7549], ["N", 0.0236, 0.6632, 0.8947], ["Mg", 0.374, 0.5404, 0.8778], ["O", 0.1619, 0.0083, 0.9037], ["O", 0.5144, 0.0087, 0.9613], ["N", 0.435, 0.9516, 0.8279], ["O", 0.5107, 0.0178, 0.6612], ["O", 0.8242, 0.6596, 0.9601], ["O", 0.1702, 0.8671, 0.7173], ["O", 0.1705, 0.8369, 0.9625], ["Hf", 0.3453, 0.4781, 0.6925], ["O", 0.3471, 0.6882, 0.961], ["O", 0.0221, 0.5327, 0.7819], ["N", 0.6639, 0.8367, 0.9595], ["Hf", 0.2837, 0.7593, 0.8099], ["Hf", 0.7765, 0.7902, 0.6906], ["Hf", 0.9942, 0.337, 0.6864], ["Hf", 0.167, 0.1724, 0.8819], ["Hf", 0.4597, 0.3419, 0.7535], ["O", 0.6039, 0.3923, 0.7168], ["O", 0.6561, 0.336, 0.9616], ["Hf", 0.1309, 0.4813, 0.7544], ["O", 0.9843, 0.2758, 0.7349], ["N", 0.9942, 0.5149, 0.6655], ["Hf", 0.6302, 0.9909, 0.8059], ["O", 0.0005, 0.0013, 0.9636], ["O", 0.3442, 0.6977, 0.6629], ["Mg", 0.9707, 0.2521, 0.81], ["O", 0.3361, 0.1746, 0.9621], ["O", 0.6654, 0.4983, 0.9099], ["N", 0.8356, 0.7279, 0.7301], ["N", 0.6752, 0.0261, 0.9074], ["Hf", 0.9999, 0.9786, 0.8231], ["O", 0.9787, 0.9713, 0.6646], ["O", 0.7872, 0.5426, 0.7949], ["Hf", 0.4725, 0.323, 0.9303], ["Hf", 0.8726, 0.9171, 0.7538], ["Mg", 0.1326, 0.2139, 0.7559], ["Hf", 0.8512, 0.0103, 0.9355], ["Hf", 0.0759, 0.5385, 0.8648], ["O", 0.4637, 0.1536, 0.7725], ["Hf", 0.1769, 0.8563, 0.8788], ["O", 0.0504, 0.0464, 0.728], ["O", 0.2713, 0.5826, 0.8375], ["O", 0.6618, 0.8469, 0.6597], ["Mg", 0.1664, 0.9954, 0.9465], ["O", 0.3367, 0.28, 0.7965], ["O", 0.7634, 0.1887, 0.7855], ["Hf", 0.7561, 0.1548, 0.7389], ["O", 0.6719, 0.3498, 0.6603], ["N", 0.5284, 0.5514, 0.8396], ["N", 0.8144, 0.6584, 0.6646], ["N", 0.1677, 0.3417, 0.6647], ["Hf", 0.0523, 0.3694, 0.934], ["N", 0.3663, 0.8785, 0.8939], ["O", 0.0305, 0.1643, 0.8458], ["Hf", 0.1696, 0.7003, 0.6923], ["N", 0.7102, 0.0325, 0.8489], ["O", 0.4915, 0.498, 0.6612], ["Mg", 0.6969, 0.8477, 0.8733]]}, "structure_after_r2scan": {"lattice_angstrom": [[9.228, 5.328, 0.0], [-9.228, 5.328, 0.0], [0.0, 0.0, 43.914]], "sites_fractional": [["Si", 0.9963, 0.502, 0.6256], ["Si", 0.167, 0.8358, 0.6232], ["Si", 0.9992, 0.9981, 0.6238], ["Si", 0.1648, 0.3332, 0.6255], ["Si", 0.3328, 0.6698, 0.6248], ["Si", 0.3355, 0.1672, 0.6251], ["Si", 0.4964, 0.4983, 0.6246], ["Si", 0.6659, 0.8324, 0.6231], ["Si", 0.5014, 0.0025, 0.6238], ["Si", 0.6665, 0.3379, 0.6232], ["Si", 0.8307, 0.6659, 0.6257], ["Si", 0.8334, 0.1665, 0.6238], ["C", 0.1655, 0.6675, 0.6106], ["C", 0.3344, 0.0004, 0.6097], ["C", 0.1663, 0.1661, 0.6109], ["C", 0.3314, 0.5019, 0.6105], ["C", 0.5003, 0.8349, 0.6102], ["C", 0.4989, 0.334, 0.6095], ["C", 0.665, 0.6658, 0.6103], ["C", 0.8331, 0.9992, 0.6099], ["C", 0.667, 0.169, 0.6101], ["C", 0.8328, 0.5025, 0.6099], ["C", 0.9985, 0.8321, 0.61], ["C", 0.9989, 0.3352, 0.6102], ["Si", 0.1662, 0.6662, 0.5671], ["Si", 0.3337, 0.0002, 0.5667], ["Si", 0.1667, 0.1666, 0.5673], ["Si", 0.3327, 0.5003, 0.5673], ["Si", 0.4998, 0.8333, 0.5668], ["Si", 0.4994, 0.3333, 0.5668], ["Si", 0.6664, 0.6661, 0.567], ["Si", 0.8336, 0.9999, 0.5667], ["Si", 0.6667, 0.1673, 0.5668], ["Si", 0.8334, 0.5007, 0.5669], ["Si", 0.9994, 0.8327, 0.5669], ["Si", 0.9999, 0.3341, 0.5672], ["C", 0.1667, 0.5, 0.5525], ["C", 0.3333, 0.8333, 0.5525], ["C", 0.1667, 1.0, 0.5525], ["C", 0.3333, 0.3333, 0.5525], ["C", 0.5, 0.6667, 0.5525], ["C", 0.5, 0.1667, 0.5525], ["C", 0.6667, 0.5, 0.5525], ["C", 0.8333, 0.8333, 0.5525], ["C", 0.6667, 1.0, 0.5525], ["C", 0.8333, 0.3333, 0.5525], ["C", 0.0, 0.6667, 0.5525], ["C", 0.0, 0.1667, 0.5525], ["Si", 0.1667, 0.5, 0.5094], ["Si", 0.3333, 0.8333, 0.5094], ["Si", 0.1667, 1.0, 0.5094], ["Si", 0.3333, 0.3333, 0.5094], ["Si", 0.5, 0.6667, 0.5094], ["Si", 0.5, 0.1667, 0.5094], ["Si", 0.6667, 0.5, 0.5094], ["Si", 0.8333, 0.8333, 0.5094], ["Si", 0.6667, 1.0, 0.5094], ["Si", 0.8333, 0.3333, 0.5094], ["Si", 0.0, 0.6667, 0.5094], ["Si", 0.0, 0.1667, 0.5094], ["C", 0.1667, 0.6667, 0.495], ["C", 0.3333, 0.0, 0.495], ["C", 0.1667, 0.1667, 0.495], ["C", 0.3333, 0.5, 0.495], ["C", 0.5, 0.8333, 0.495], ["C", 0.5, 0.3333, 0.495], ["C", 0.6667, 0.6667, 0.495], ["C", 0.8333, 0.0, 0.495], ["C", 0.6667, 0.1667, 0.495], ["C", 0.8333, 0.5, 0.495], ["C", 0.0, 0.8333, 0.495], ["C", 0.0, 0.3333, 0.495], ["Si", 0.1667, 0.6667, 0.452], ["Si", 0.3333, 0.0, 0.452], ["Si", 0.1667, 0.1667, 0.452], ["Si", 0.3333, 0.5, 0.452], ["Si", 0.5, 0.8333, 0.452], ["Si", 0.5, 0.3333, 0.452], ["Si", 0.6667, 0.6667, 0.452], ["Si", 0.8333, 0.0, 0.452], ["Si", 0.6667, 0.1667, 0.452], ["Si", 0.8333, 0.5, 0.452], ["Si", 0.0, 0.8333, 0.452], ["Si", 0.0, 0.3333, 0.452], ["C", 1.0, 0.5, 0.4378], ["C", 0.1667, 0.8333, 0.4378], ["C", 0.0, 0.0, 0.4378], ["C", 0.1667, 0.3333, 0.4378], ["C", 0.3333, 0.6667, 0.4378], ["C", 0.3333, 0.1667, 0.4378], ["C", 0.5, 0.5, 0.4378], ["C", 0.6667, 0.8333, 0.4378], ["C", 0.5, 1.0, 0.4378], ["C", 0.6667, 0.3333, 0.4378], ["C", 0.8333, 0.6667, 0.4378], ["C", 0.8333, 0.1667, 0.4378], ["Si", 1.0, 0.5, 0.3947], ["Si", 0.1667, 0.8333, 0.3947], ["Si", 0.0, 0.0, 0.3947], ["Si", 0.1667, 0.3333, 0.3947], ["Si", 0.3333, 0.6667, 0.3947], ["Si", 0.3333, 0.1667, 0.3947], ["Si", 0.5, 0.5, 0.3947], ["Si", 0.6667, 0.8333, 0.3947], ["Si", 0.5, 1.0, 0.3947], ["Si", 0.6667, 0.3333, 0.3947], ["Si", 0.8333, 0.6667, 0.3947], ["Si", 0.8333, 0.1667, 0.3947], ["C", 0.1667, 0.6667, 0.3803], ["C", 0.3333, 0.0, 0.3803], ["C", 0.1667, 0.1667, 0.3803], ["C", 0.3333, 0.5, 0.3803], ["C", 0.5, 0.8333, 0.3803], ["C", 0.5, 0.3333, 0.3803], ["C", 0.6667, 0.6667, 0.3803], ["C", 0.8333, 0.0, 0.3803], ["C", 0.6667, 0.1667, 0.3803], ["C", 0.8333, 0.5, 0.3803], ["C", 0.0, 0.8333, 0.3803], ["C", 0.0, 0.3333, 0.3803], ["H", 0.1667, 0.6667, 0.356], ["H", 0.3333, 0.0, 0.356], ["H", 0.1667, 0.1667, 0.356], ["H", 0.3333, 0.5, 0.356], ["H", 0.5, 0.8333, 0.356], ["H", 0.5, 0.3333, 0.356], ["H", 0.6667, 0.6667, 0.356], ["H", 0.8333, 0.0, 0.356], ["H", 0.6667, 0.1667, 0.356], ["H", 0.8333, 0.5, 0.356], ["H", 0.0, 0.8333, 0.356], ["H", 0.0, 0.3333, 0.356], ["Si", 0.0015, 0.4993, 0.9982], ["Si", 0.1671, 0.8284, 0.9993], ["Si", 0.999, 0.9973, 0.0016], ["Si", 0.1686, 0.3329, 0.0005], ["Si", 0.3333, 0.667, 0.999], ["Si", 0.3335, 0.1653, 0.0007], ["Si", 0.4987, 0.4973, 0.9994], ["Si", 0.6638, 0.8317, 0.9991], ["Si", 0.5009, 0.9988, 0.9998], ["Si", 0.6659, 0.3332, 0.0], ["Si", 0.8328, 0.6643, 0.9988], ["Si", 0.8384, 0.1682, 0.9998], ["C", 0.167, 0.664, 0.014], ["C", 0.3344, 0.999, 0.0139], ["C", 0.1671, 0.165, 0.0146], ["C", 0.3353, 0.5007, 0.0136], ["C", 0.4995, 0.8328, 0.0142], ["C", 0.4996, 0.3324, 0.0141], ["C", 0.6661, 0.6649, 0.0131], ["C", 0.8321, 0.9981, 0.0142], ["C", 0.6681, 0.167, 0.0135], ["C", 0.8333, 0.4991, 0.0133], ["C", 0.999, 0.8298, 0.014], ["C", 0.0023, 0.3341, 0.0144], ["Si", 0.1666, 0.6658, 0.0569], ["Si", 0.3335, 0.9996, 0.0571], ["Si", 0.1666, 0.1663, 0.0575], ["Si", 0.3338, 0.5006, 0.057], ["Si", 0.4997, 0.8332, 0.0571], ["Si", 0.4999, 0.3332, 0.0573], ["Si", 0.6665, 0.6664, 0.0568], ["Si", 0.8327, 0.9995, 0.0572], ["Si", 0.667, 0.1668, 0.057], ["Si", 0.8336, 0.5, 0.0568], ["Si", 0.9994, 0.832, 0.0571], ["Si", 0.0004, 0.3338, 0.0571], ["C", 0.1667, 0.5, 0.0715], ["C", 0.3333, 0.8333, 0.0715], ["C", 0.1667, 1.0, 0.0715], ["C", 0.3333, 0.3333, 0.0715], ["C", 0.5, 0.6667, 0.0715], ["C", 0.5, 0.1667, 0.0715], ["C", 0.6667, 0.5, 0.0715], ["C", 0.8333, 0.8333, 0.0715], ["C", 0.6667, 1.0, 0.0715], ["C", 0.8333, 0.3333, 0.0715], ["C", 0.0, 0.6667, 0.0715], ["C", 0.0, 0.1667, 0.0715], ["Si", 0.1667, 0.5, 0.1147], ["Si", 0.3333, 0.8333, 0.1147], ["Si", 0.1667, 1.0, 0.1147], ["Si", 0.3333, 0.3333, 0.1147], ["Si", 0.5, 0.6667, 0.1147], ["Si", 0.5, 0.1667, 0.1147], ["Si", 0.6667, 0.5, 0.1147], ["Si", 0.8333, 0.8333, 0.1147], ["Si", 0.6667, 1.0, 0.1147], ["Si", 0.8333, 0.3333, 0.1147], ["Si", 0.0, 0.6667, 0.1147], ["Si", 0.0, 0.1667, 0.1147], ["C", 0.1667, 0.6667, 0.129], ["C", 0.3333, 0.0, 0.129], ["C", 0.1667, 0.1667, 0.129], ["C", 0.3333, 0.5, 0.129], ["C", 0.5, 0.8333, 0.129], ["C", 0.5, 0.3333, 0.129], ["C", 0.6667, 0.6667, 0.129], ["C", 0.8333, 0.0, 0.129], ["C", 0.6667, 0.1667, 0.129], ["C", 0.8333, 0.5, 0.129], ["C", 0.0, 0.8333, 0.129], ["C", 0.0, 0.3333, 0.129], ["Si", 0.1667, 0.6667, 0.172], ["Si", 0.3333, 0.0, 0.172], ["Si", 0.1667, 0.1667, 0.172], ["Si", 0.3333, 0.5, 0.172], ["Si", 0.5, 0.8333, 0.172], ["Si", 0.5, 0.3333, 0.172], ["Si", 0.6667, 0.6667, 0.172], ["Si", 0.8333, 0.0, 0.172], ["Si", 0.6667, 0.1667, 0.172], ["Si", 0.8333, 0.5, 0.172], ["Si", 0.0, 0.8333, 0.172], ["Si", 0.0, 0.3333, 0.172], ["C", 1.0, 0.5, 0.1862], ["C", 0.1667, 0.8333, 0.1862], ["C", 0.0, 0.0, 0.1862], ["C", 0.1667, 0.3333, 0.1862], ["C", 0.3333, 0.6667, 0.1862], ["C", 0.3333, 0.1667, 0.1862], ["C", 0.5, 0.5, 0.1862], ["C", 0.6667, 0.8333, 0.1862], ["C", 0.5, 1.0, 0.1862], ["C", 0.6667, 0.3333, 0.1862], ["C", 0.8333, 0.6667, 0.1862], ["C", 0.8333, 0.1667, 0.1862], ["Si", 1.0, 0.5, 0.2293], ["Si", 0.1667, 0.8333, 0.2293], ["Si", 0.0, 0.0, 0.2293], ["Si", 0.1667, 0.3333, 0.2293], ["Si", 0.3333, 0.6667, 0.2293], ["Si", 0.3333, 0.1667, 0.2293], ["Si", 0.5, 0.5, 0.2293], ["Si", 0.6667, 0.8333, 0.2293], ["Si", 0.5, 1.0, 0.2293], ["Si", 0.6667, 0.3333, 0.2293], ["Si", 0.8333, 0.6667, 0.2293], ["Si", 0.8333, 0.1667, 0.2293], ["C", 0.1667, 0.6667, 0.2437], ["C", 0.3333, 0.0, 0.2437], ["C", 0.1667, 0.1667, 0.2437], ["C", 0.3333, 0.5, 0.2437], ["C", 0.5, 0.8333, 0.2437], ["C", 0.5, 0.3333, 0.2437], ["C", 0.6667, 0.6667, 0.2437], ["C", 0.8333, 0.0, 0.2437], ["C", 0.6667, 0.1667, 0.2437], ["C", 0.8333, 0.5, 0.2437], ["C", 0.0, 0.8333, 0.2437], ["C", 0.0, 0.3333, 0.2437], ["H", 0.1667, 0.6667, 0.2681], ["H", 0.3333, 0.0, 0.2681], ["H", 0.1667, 0.1667, 0.2681], ["H", 0.3333, 0.5, 0.2681], ["H", 0.5, 0.8333, 0.2681], ["H", 0.5, 0.3333, 0.2681], ["H", 0.6667, 0.6667, 0.2681], ["H", 0.8333, 0.0, 0.2681], ["H", 0.6667, 0.1667, 0.2681], ["H", 0.8333, 0.5, 0.2681], ["H", 0.0, 0.8333, 0.2681], ["H", 0.0, 0.3333, 0.2681], ["N", 0.9969, 0.4944, 0.9593], ["Hf", 0.7962, 0.5079, 0.697], ["Hf", 0.3389, 0.4482, 0.8069], ["O", 0.1742, 0.3352, 0.9635], ["Mg", 0.7561, 0.3417, 0.8156], ["O", 0.4547, 0.8662, 0.7727], ["Hf", 0.6883, 0.1824, 0.9354], ["N", 0.2882, 0.3271, 0.7309], ["O", 0.8393, 0.1649, 0.6609], ["O", 0.1271, 0.3314, 0.7851], ["N", 0.8487, 0.1711, 0.9606], ["O", 0.9268, 0.7987, 0.789], ["O", 0.5027, 0.4877, 0.961], ["Hf", 0.5213, 0.1909, 0.6902], ["Mg", 0.5446, 0.3838, 0.867], ["O", 0.3438, 0.1108, 0.7213], ["N", 0.3441, 0.1567, 0.6639], ["N", 0.8557, 0.3365, 0.9069], ["Hf", 0.465, 0.8277, 0.9311], ["N", 0.7108, 0.9251, 0.7244], ["O", 0.2985, 0.5992, 0.7768], ["Hf", 0.5277, 0.8589, 0.6924], ["N", 0.0, 0.1618, 0.9063], ["Hf", 0.6571, 0.6647, 0.9331], ["N", 0.9137, 0.3397, 0.8423], ["N", 0.6675, 0.8164, 0.7876], ["O", 0.8114, 0.8016, 0.8425], ["O", 0.5238, 0.1827, 0.9071], ["O", 0.5408, 0.0419, 0.7193], ["Hf", 0.3371, 0.9395, 0.7468], ["O", 0.348, 0.7817, 0.7193], ["O", 0.1148, 0.7077, 0.8394], ["Hf", 0.5252, 0.037, 0.8717], ["O", 0.169, 0.787, 0.7756], ["N", 0.3516, 0.3209, 0.893], ["O", 0.179, 0.5068, 0.7098], ["O", 0.1685, 0.8421, 0.6612], ["Mg", 0.3859, 0.1181, 0.8165], ["O", 0.9663, 0.0552, 0.7847], ["Hf", 0.1717, 0.0128, 0.6908], ["O", 0.8078, 0.8273, 0.9082], ["N", 0.5054, 0.5264, 0.7754], ["Hf", 0.674, 0.6367, 0.8098], ["O", 0.7714, 0.2881, 0.708], ["O", 0.5146, 0.689, 0.9037], ["O", 0.1698, 0.4695, 0.896], ["O", 0.1734, 0.0035, 0.8445], ["O", 0.5655, 0.2328, 0.8432], ["O", 0.4971, 0.6569, 0.7104], ["Hf", 0.8782, 0.5312, 0.9278], ["O", 0.9825, 0.5654, 0.7245], ["Hf", 0.94, 0.6418, 0.7658], ["Hf", 0.8602, 0.1793, 0.875], ["Hf", 0.4982, 0.703, 0.7552], ["N", 0.0167, 0.6495, 0.8952], ["Mg", 0.3655, 0.5253, 0.8781], ["O", 0.1528, 0.9917, 0.9037], ["O", 0.5122, 0.0011, 0.9617], ["N", 0.4186, 0.9309, 0.8293], ["O", 0.5127, 0.0081, 0.662], ["O", 0.8206, 0.6524, 0.9604], ["O", 0.1539, 0.848, 0.7172], ["O", 0.1686, 0.8301, 0.963], ["Hf", 0.3355, 0.4525, 0.6931], ["O", 0.3434, 0.6794, 0.9617], ["O", 0.9828, 0.4884, 0.7814], ["N", 0.6601, 0.828, 0.9596], ["Hf", 0.2699, 0.7381, 0.8103], ["Hf", 0.8214, 0.826, 0.69], ["Hf", 0.985, 0.329, 0.6858], ["Hf", 0.156, 0.1526, 0.8813], ["Hf", 0.442, 0.3147, 0.7547], ["O", 0.5919, 0.3765, 0.7188], ["O", 0.6542, 0.3288, 0.9616], ["Hf", 0.1085, 0.4573, 0.7545], ["O", 0.9684, 0.2525, 0.7328], ["N", 0.9888, 0.5081, 0.6655], ["Hf", 0.613, 0.9687, 0.8063], ["O", 0.9998, 0.9952, 0.9638], ["O", 0.3377, 0.6916, 0.6629], ["Mg", 0.9561, 0.2255, 0.8095], ["O", 0.3323, 0.1669, 0.9625], ["O", 0.6568, 0.4873, 0.91], ["N", 0.8186, 0.6995, 0.73], ["N", 0.6699, 0.0167, 0.9076], ["Hf", 0.9865, 0.953, 0.8229], ["O", 0.993, 0.9792, 0.6623], ["O", 0.761, 0.5135, 0.7953], ["Hf", 0.4657, 0.3123, 0.9303], ["Hf", 0.8452, 0.8805, 0.7554], ["Mg", 0.1004, 0.1808, 0.7509], ["Hf", 0.8492, 0.9996, 0.9361], ["Hf", 0.0611, 0.5184, 0.8652], ["O", 0.4433, 0.125, 0.7732], ["Hf", 0.1697, 0.84, 0.8788], ["O", 0.008, 0.0004, 0.722], ["O", 0.2551, 0.561, 0.8372], ["O", 0.6677, 0.8351, 0.6615], ["Mg", 0.1646, 0.9872, 0.9465], ["O", 0.3262, 0.2577, 0.799], ["O", 0.7489, 0.1616, 0.7845], ["Hf", 0.7436, 0.1342, 0.7378], ["O", 0.6664, 0.3481, 0.6609], ["N", 0.5099, 0.5299, 0.8401], ["N", 0.8235, 0.6664, 0.6654], ["N", 0.1583, 0.3342, 0.6643], ["Hf", 0.0481, 0.3597, 0.9343], ["N", 0.3592, 0.8669, 0.8952], ["O", 0.0136, 0.1368, 0.8452], ["Hf", 0.1597, 0.6844, 0.6923], ["N", 0.6969, 0.0105, 0.8487], ["O", 0.4853, 0.4893, 0.6613], ["Mg", 0.6875, 0.8304, 0.8736]]}, "definitions": "The barrier for holes is the channel's valence edge less the insulator's, and that for electrons is the insulator's conduction edge less the channel's. By our own rule, the glass's valence edge passes over one filled level for every 20 anions, which in oxides usually puts it 0.2 to 0.7 eV under the highest, and with nitrogen can put it further. Its conduction edge passes over up to as many empty levels that are spread over fewer than ten atoms.", "run_times": ["r²SCAN and HSE06 on the channel's crystal (8 atoms): 8 s on 16 vCPUs (Intel Xeon).", "melt, quench and vibrations of the glass with PET-MAD, 6 runs (103 atoms): 2,665 to 5,043 s each on 4 vCPUs (AMD EPYC).", "r²SCAN relaxation of the glass in the DFT code, 6 runs (103 atoms): 160 to 564 s each on 16 vCPUs (AMD EPYC, Intel Xeon).", "levels of the glass in the DFT code, once with HSE06 and twice with dielectric-dependent PBE0, 6 runs (103 atoms): 505 to 885 s each on 16 vCPUs (AMD EPYC, Intel Xeon).", "melt and quench of the insulator on the channel with PET-MAD, 10 runs (281 atoms): 1,084 to 1,860 s each on 16 vCPUs (AMD EPYC).", "r²SCAN relaxation of the stack in the DFT code, 10 runs (377 atoms): 238 to 1,096 s each on 16 vCPUs (Intel Xeon)."]}